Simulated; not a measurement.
{"formula": "PrMnGeO5", "space_group": "P-1", "property": "refractive index and optical absorption", "method": {"name": "r²SCAN+U by independent particles, moved to HSE06's gap, without excitons, local fields, phonons or spin–orbit coupling", "program": "our DFT code", "known_error": "We have no test on magnets or with 4f electrons held in the core, and in our tests on 54 other crystals with direct gaps over 1.2 eV, it missed the refractive index measured below the gap by 3% on average."}, "notes": ["In a magnet one shift for all transitions is crude, and those within an ion's own shell, which colour many such crystals, are missing. The 4f electrons of Pr are held in the core, so every transition from or to them is missing, and the real crystal can absorb light below these onsets.", "The onsets share the error of HSE06's gap. In our tests on 44 magnetic insulators of 3d metals, HSE06 missed the measured gap, mostly an edge of absorption, by 0.7 eV on average, and was usually too wide.", "The remaining notes are on the crystal's structure and ground state.", "Pr is calculated as trivalent, with its 4f electrons held in the core, so their moment and levels are left out. Its PAW file is pslibrary's, regenerated with an added f projector that was set by agreement with VASP.", "Pr's filled 4f level can really lie above the anions' bands, and narrow the gap greatly.", "In our tests on oxides, the gap in r²SCAN with a U missed measured ones by 0.5 eV on average, and was about as often too wide as too narrow.", "r²SCAN+U can choose the wrong magnetic order, or give one to a crystal that really has none."], "values": {"refractive_index_at_long_wavelengths": 1.98, "electronic_permittivity": 3.93, "refractive_index_at_589_nm": 2.03, "refractive_index_at_589_nm_by_polarisation": {"at 34° from a": 1.93, "at 19° from b": 2.02, "along c": 2.14}, "birefringence_at_long_wavelengths": 0.175, "birefringence_at_589_nm": 0.211, "abbe_number": 25, "onset_of_direct_absorption_at_1_per_μm_eV": 3.23, "onset_above_band_gap_eV": 0.24, "onset_of_direct_absorption_at_10_per_μm_eV": 4.17, "direct_absorption_at_589_nm_per_μm": 0, "efficiency_of_an_ideal_solar_cell_0.5_μm_thick_by_direct_absorption_percent": 2.1}, "structure": {"cell": {"a": 5.68, "b": 5.749, "c": 6.968, "alpha": 106.29, "beta": 99.29, "gamma": 107.34}, "sites": [["Pr", "2i", 0.3498, 0.6898, 0.2202], ["Mn", "1a", 0, 0, 0], ["Mn", "1b", 0, 0, 0.5], ["Ge", "2i", 0.3033, 0.662, 0.7333], ["O", "2i", 0.0632, 0.6709, 0.8655], ["O", "2i", 0.0624, 0.9151, 0.238], ["O", "2i", 0.2675, 0.3497, 0.577], ["O", "2i", 0.3241, 0.8662, 0.5891], ["O", "2i", 0.4234, 0.258, 0.0621]], "relaxed_in": "r²SCAN+U (U = 1.7 eV on Mn)", "starting_structure": "a calculated one from the Materials Project"}, "ground_state": {"method": "r²SCAN+U", "program": "our DFT code", "energy_above_hull_meV_per_atom": 0, "magnetic_order_without_4f_moments": "antiferromagnetic"}, "notes_on_the_results": {"notes": ["Every transition is moved up by 1.45 eV, which makes the least direct gap 3.07 eV, as in HSE06. The band gap in HSE06 is 2.99 eV, and without phonons nothing is absorbed between the two.", "The transition across r²SCAN+U's least direct gap is forbidden or nearly so: its Kane energy 2|p|²/m is under 0.01 eV. The first transition at that point whose mean Kane energy is 1 eV or more lies 2.89 eV higher.", "Some polarisation reaches 1 per μm at 3.12 eV, and at 4.15 eV all of them do, a spread of 1.03 eV. The first polarisation lies at 8° from b and the last at 12° from a, 63° apart. In between, the strongest absorption falls back to 1.3 per μm, at 3.18 eV.", "Up to 10 eV, the mean ε₂, smoothed, has a peak of 3.0 at 4.3 eV.", "Sunlight (AM1.5G) offers 1.9 mA/cm² above the band gap of 2.99 eV, of which a film 500 nm thick on a mirror, with no reflection at its front, absorbs 0.9 by direct transitions. With only the radiative loss of a perfect absorber with that gap, a film's efficiency would be 2.1%."]}, "run_times": {"this_property": ["Our DFT code, HSE06 single point with band energies (32 atoms, 18 k-points, bands at 6 k-points, spin-polarised): 16 min on 16 vCPUs (AMD EPYC).", "Our DFT code, r²SCAN+U single point with independent-particle optics, 2 runs (32 atoms, 144 k-points, spin-polarised): 2.4 min (1 k-point for the optics, 85 empty bands) and 87 min (130 empty bands) on 16 vCPUs (AMD EPYC).", "Together these used 28 vCPU-hours."]}}